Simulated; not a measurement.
{"formula": "Cr5Se8", "space_group": "C2/m", "property": "plasma frequency and Fermi velocity", "method": {"name": "r²SCAN", "program": "The DFT code and BoltzTraP2 26.3.1", "known_error": "In our tests on 28 metals, its plasma frequencies missed the measured ones by 13% in the median and were mostly too high, most of all in the magnets Fe and FeSn, at 1.7 and 2.6 times the measured."}, "notes": ["BoltzTraP2 interpolated the bands from 1564 irreducible k-points. The sums over the Fermi surface are at 300 K, without spin–orbit coupling. The plasma frequency is Drude's, unscreened. All electrons are taken to have one mean free path λ, which isn't calculated. Correlations that make electrons heavier are left out.", "These are the figures of the magnetic order that is given, and can change much with that order.", "The remaining notes are on the crystal's structure and ground state.", "Without a U, r²SCAN can turn an insulating sulfide or selenide with moments into a metal, as r²SCAN did GaV₄S₈ in our tests, though most such metals had no gap in HSE06 either.", "r²SCAN can give a metal moments that are too large, or that the real one lacks, and can choose the wrong order.", "r²SCAN's large moments on Cr made several metals' volumes over 5% too large in our tests."], "caution": "Some of these results are doubtful; see the notes after them.", "values": {"plasma_frequency_eV": 1.15, "rms_fermi_velocity_1e5_m_per_s": 2.51, "resistivity_times_mean_free_path_1e-16_ohm_m2": 98.4, "lowest_plasma_frequency_eV": 0.73, "highest_plasma_frequency_eV": 1.63, "resistivity_times_mean_free_path_along_best_axis_1e-16_ohm_m2": 48.5, "resistivity_times_mean_free_path_along_worst_axis_1e-16_ohm_m2": 227, "spin_polarisation_of_current_percent": 98}, "structure": {"cell": {"a": 18.849, "b": 3.613, "c": 9.033, "beta": 104.08}, "sites": [["Cr", "2a", 0, 0, 0], ["Cr", "4i", 0.2956, 0, 0.6591], ["Cr", "4i", 0.3436, 0, 0.0245], ["Se", "4i", 0.0862, 0, 0.8221], ["Se", "4i", 0.1698, 0, 0.4964], ["Se", "4i", 0.2379, 0, 0.1569], ["Se", "4i", 0.4248, 0, 0.8437]], "relaxed_in": "r²SCAN", "starting_structure": "a calculated one from the Open Quantum Materials Database"}, "ground_state": {"method": "r²SCAN", "program": "dft", "energy_above_hull_meV_per_atom": 14, "magnetic_order": "ferromagnetic"}, "notes_on_the_results": {"notes": ["The plasma frequency is 1.63 eV along b, 0.87 at 12° from the normal to the ab plane and 0.73 at 12° from a, with a root mean square of 1.15.", "The resistivity times λ is 48.5 × 10⁻¹⁶ Ω m² along b, 184 at 17° from the normal to the ab plane and 227 at 17° from a, with a harmonic mean of 98.4.", "The mean plasma frequency is 1.14 eV for the majority spin and 0.11 eV for the minority spin, which add in squares. In these sums the two spins have 0.18 and 0.00 states per eV and atom. With one relaxation time, the current's spin polarisation is 98%, in favour of the majority spin.", "In this method it has few carriers, whose number rests on a slight overlap of the bands, so these figures are only rough.", "The remaining notes are on the crystal's structure and ground state.", "Another structure of this formula, one from the Materials Project in space group C2/m too but with its atoms arranged differently, lies 9 meV per atom below the crystal."]}, "run_times": {"this_property": ["r²SCAN single point with band energies, 9 runs (13 atoms, 432 k-points, spin-polarised): from 42 s (bands at 74 k-points) to 82 s (bands at 521 k-points) on 16 vCPUs (AMD EPYC), summing to 9.4 min.", "BoltzTraP2, band interpolation and Boltzmann transport, 4 runs (13 atoms, 9 bands): from 2 s (74 irreducible k-points) to 8 s (1,564 irreducible k-points) on 4 vCPUs (AMD EPYC), summing to 15 s.", "Together these used 2.5 vCPU-hours."]}}